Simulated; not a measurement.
{"formula": "Mn2Co4Zn3", "space_group": "P-3m1", "property": "relaxed structure and formation energy", "method": {"name": "r²SCAN", "program": "dft", "known_error": "On magnetic metals in our tests, it missed measured formation enthalpies by 0.08 eV per atom and volumes by 2% on average. Its competing phases and elements may have used any of our builds. Put on one zero, their energies agreed within 0.13 meV per atom in nine of ten, but about one magnetic run in fifty ended in another state."}, "notes": ["A learned potential took the relaxation's first steps, and DFT finished it. No distortion of lower symmetry was looked for, except any that an order of spins or orbitals brings, so the crystal may be unstable against one.", "The hull is built from a list of measured and predicted phases of these elements, in the same method. Most of those were relaxed by a learned potential and then loosely by DFT, which in a few left the potential's cell as it was.", "In our tests the cohesive energies of 22 transition metals missed by 0.4 eV per atom on average, and a compound carries its elements' errors in proportion.", "The states at the Fermi level are averaged over about 0.1 eV.", "A label such as Co1 counts that element's sites, in the structure's order.", "The formation energy is relative to antiferromagnetic δ-Mn (lower in r²SCAN than its usual form), ferromagnetic fcc Co (lower in r²SCAN than its usual form) and hcp Zn.", "Our list of phases has no other structure of this formula, so none was compared.", "r²SCAN puts the magnetic metals Cr, Fe and Co too low in energy beside many of their compounds, so one that has been made can seem unstable, most of all where that element is among its competing phases. In our tests, the formation energies of CoSb, Co₂P, Zr₂Co, HfCo₂, FeGe, FeSi and Cr₃Si lay about 0.1 to 0.2 eV per atom above measured ones, but those of Pt's alloys with Cr or Fe (CrPt₃, FePt, FePt₃ and Fe₃Pt) lay about as far below.", "r²SCAN can give a metal moments that are too large, or that the real one lacks, and can choose the wrong order."], "structure": {"cell": {"a": 4.08, "c": 7.5}, "sites": [["Mn", "2d", "1/3", "2/3", 0.2135], ["Co", "2c", 0, 0, 0.3382], ["Co", "2d", "1/3", "2/3", 0.888], ["Zn", "1a", 0, 0, 0], ["Zn", "2d", "1/3", "2/3", 0.5631]], "relaxed_in": "r²SCAN", "before_relaxation": {"source": "a calculated one from the Alexandria database", "space_group": "P-3m1", "cell": {"a": 4.083, "c": 7.466}, "sites": [["Mn", "2d", "1/3", "2/3", 0.2132], ["Co", "2c", 0, 0, 0.3373], ["Co", "2d", "1/3", "2/3", 0.8877], ["Zn", "1a", 0, 0, 0], ["Zn", "2d", "1/3", "2/3", 0.5609]]}}, "values": {"formation_energy_eV_per_atom": -0.035, "energy_above_hull_meV_per_atom": 90, "cohesive_energy_eV_per_atom": 3.34, "band_gap_eV": 0.0, "states_at_fermi_level_per_eV_per_atom": 0.83, "unenhanced_sommerfeld_coefficient_mJ_per_K2_per_mol_of_atoms": 1.97, "density_g_per_cm3": 8.32, "volume_Å3_per_atom": 12.01, "magnetic_order": "ferromagnetic", "kind_of_order_is_decided_in_this_method": true, "net_moment_μB_per_formula_unit": 11.96, "dimensions_of_bonding": 3, "is_polar": false, "nearest_neighbours_Å": {"Co–Co": 2.43, "Co–Zn": 2.44, "Mn–Co": 2.44}, "neighbours": {"Mn": "7 Co (1 at 2.44, 3 at 2.48 and 3 at 2.53 Å) and 7 Zn (1 at 2.62, 3 at 2.85 and 3 at 2.89 Å)", "Co1": "4 Co (1 at 2.43 and 3 at 2.90 Å), 7 Zn (3 at 2.47, 1 at 2.54 and 3 at 2.90 Å) and 3 Mn at 2.53 Å", "Co2": "4 Zn (1 at 2.44 and 3 at 2.50 Å), 4 Mn (1 at 2.44 and 3 at 2.48 Å) and 6 Co (3 at 2.89 and 3 at 2.90 Å)", "Zn1": "8 Co (6 at 2.50 and 2 at 2.54 Å) and 6 Mn at 2.85 Å", "Zn2": "7 Co (1 at 2.44, 3 at 2.47 and 3 at 2.90 Å), 3 Zn at 2.54 Å and 4 Mn (1 at 2.62 and 3 at 2.89 Å)"}, "shortest_distances_of_other_pairs_Å": {"Mn–Mn": 3.98}, "lowest_mixture_of_other_formulas": [{"formula": "MnCo2", "space_group": "Cmmm", "share_of_atoms": 0.381, "formation_energy_eV_per_atom": -0.151, "structure_is_from": "our own calculations"}, {"formula": "MnCoZn2", "space_group": "I4/mmm", "share_of_atoms": 0.381, "formation_energy_eV_per_atom": -0.135, "structure_is_from": "Alexandria"}, {"formula": "Co2Zn3", "space_group": "P4_132", "share_of_atoms": 0.238, "formation_energy_eV_per_atom": -0.069, "structure_is_from": "our own calculations"}], "energy_above_that_mixture_meV_per_atom": 90}, "run_times": {"relaxation_and_ground_state": ["The learned potential PET-OMat, first guess at the structure, which DFT may not use (9 atoms): 10 s on 4 vCPUs (AMD EPYC).", "r²SCAN single point, 10 runs (9 atoms, spin-polarised): from 9 s (108 k-points) to 38 s (450 k-points, light settings) on 4 vCPUs (AMD EPYC), summing to 3.2 min.", "r²SCAN single point, 29 runs (spin-polarised): from 5 s (18 atoms, 225 k-points, light settings) to 92 s (36 atoms, 200 k-points) on 16 vCPUs (AMD EPYC), summing to 9.2 min.", "r²SCAN relaxation, 6 runs (spin-polarised): from 15 s (9 atoms, 405 k-points, 6 steps) to 69 s (36 atoms, 96 k-points, 6 steps) on 16 vCPUs (AMD EPYC), summing to 3.0 min.", "r²SCAN single point with band energies (9 atoms, 1,176 k-points, bands at 257 k-points, spin-polarised): 24 s on 16 vCPUs (AMD EPYC).", "Together these used 3.6 vCPU-hours."]}}